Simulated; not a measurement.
{"title": "Electromigration barriers: the Lu adatom on Al3Lu(111)", "crystal": {"formula": "Al3Lu", "structure": "L12", "space group": "Pm-3m (221)", "r²SCAN conventional cell's edges in Å, and its angles": [4.16, 4.16, 4.16, 90.0, 90.0, 90.0]}, "face": "An ideal cut, bare and relaxed, with no search for a reconstruction or segregation. It has Al and Lu outermost. Of the 5 densest lattice planes that were compared, this has the lowest r²SCAN surface energy, as the mean of a cut's two sides.", "method": "Plane-wave PAW DFT, in a periodic slab of 60 atoms, 9.7 Å thick, with its lowest layers held, about 15 Å of vacuum and a dipole correction, at the perfect crystal's lattice at 0 K, with no spin–orbit coupling or zero-point energy. The learned potential PET-MAD proposed the starting structures, and gives none of the values. Structures and vibrations are r²SCAN's, without spin, with 0.25 eV of Gaussian smearing and k-points about 0.21 Å⁻¹ apart. Energies are single points on an interpolated mesh that is twice as fine, extrapolated from 0.15 eV of smearing to none, each with a search for lower electronic and magnetic states at 0.36 Å⁻¹. PBEsol and RPBE take those structures, scaled to their own volumes of the crystal. The smooth cutoff's middle is 360 eV in r²SCAN and 360 eV in the others.", "lab_check": "This method missed its lab check. The main method differed from 11 measured barriers of a metal's own adatom, on faces of Al, Cu, Ir, Rh and W, by 22% on average (9 too high), and gave no value for 1 more. Our limit for passing is 20%. Vacancies, formation energies and compounds' faces are unchecked.", "our_tests": "In r²SCAN, on pure metals, larger slabs moved 47 defects' easiest barriers on average by 5% of their mean size (0.29 eV at most, and 8 by over 10%), their formation energies by 10% (0.22 eV, and 22), and 39 activation energies by 4% (0.28 eV, and 7). Denser k-points moved barriers and activation energies by under 1% on average, and δD's prefactor by up to twofold. Compounds' faces weren't tested so. A search can miss a lower form or route. ", "about": "As this defect travels it carries 1 Lu atom with it. A migration barrier is the highest saddle of the lowest route found on which the defect advances without end, over the lowest form that has the same atoms, which needn't lie on that route. How much it carries depends on its number too, so the activation energy adds its formation energy, with atoms taken from or given to the bulk. That is an effective energy at 300 °C, with the chemical potentials that the bulk's single defects set at the exact composition. δD is its number per area in equilibrium, with its vibrations' entropy, times its diffusion coefficient and an atom's volume, on a terrace with no steps or thermal expansion. Neither δD nor the activation energy is given where it forms for under 0.15 eV in this slab, since a face with so cheap a defect wouldn't stay as it was cut. Rates are from classical harmonic transition-state theory, with the forms in equilibrium with each other, and are poor for barriers under about 0.15 eV. All methods use r²SCAN's vibrations of all the free atoms, in which any mode under 0.6 THz counts as that, but for a saddle's unstable one. Diffusion is that of a walk on the listed hops. A hop with no prefactor of its own takes that of r²SCAN's limiting one, and a form with no vibrations of its own takes the entropy of r²SCAN's lowest. The walk's count of parallel paths can be threefold off. The temperatures stand for a working chip, an accelerated test and the hottest step in making its wiring, at zero pressure. The current's force isn't calculated here. Lengths are in Å, volumes in Å³, charges in e and moments in μB. Bader charges are rough, and are left out where the program found their basins unstable.", "search": {"about": "The potential tried the extra atom's hops, alone and in exchange with a neighbour. The defect could have at most two further misplaced atoms or empty sites, within about 5 Å, and no deeper than 1.6 Å. It sought no saddle over 7 eV. r²SCAN screened the likely hops by single points, and refined the lowest routes by climbing-image elastic bands.", "on the potential": {"forms": 6, "elastic bands": 29}, "in r²SCAN": {"single points": 7, "relaxations": 2, "elastic bands": 1}}, "supercell": [[8.8245, 5.0948, 0.0], [-8.8245, 5.0948, 0.0], [0.0, 0.0, 25.0]], "top layers of the clean face, in r²SCAN": {"Al": {"mean Bader charge": -0.36}, "Lu": {"mean Bader charge": 1.25}}, "forms, with energies over each method's lowest": [{"form": 1, "energy, eV": {"r²SCAN": 0.0, "PBEsol": 0.0, "RPBE": 0.0}, "in r²SCAN": {"parts": [{"part": "Lu adatom", "height over the top": 1.93, "straight beneath": "Lu, 4.4 down", "neighbours": {"Al": "3 at 2.86"}, "Bader charge": 0.87}], "structure": {"elements, in order": "Al18Lu6Al27Lu10", "positions": [[-7.3538, 4.2457, 6.5], [-4.4123, 4.2457, 6.5], [2.9415, 6.7931, 6.5], [-1.4707, 7.6423, 8.9017], [1.4707, 7.6423, 8.9017], [0.0, 5.0949, 8.9017], [4.4123, 4.2457, 6.5], [7.3538, 4.2457, 6.5], [-2.9415, 6.7931, 6.5], [1.4708, 2.5474, 8.9017], [4.4123, 2.5474, 8.9017], [-5.883, 5.0948, 8.9017], [-1.4707, 4.2457, 6.5], [1.4707, 4.2457, 6.5], [0.0, 1.6983, 6.5], [-4.4123, 2.5474, 8.9017], [-1.4708, 2.5474, 8.9017], [5.883, 5.0948, 8.9017], [0.0, 6.7931, 6.5], [-2.9415, 5.0948, 8.9017], [2.9415, 1.6983, 6.5], [0.0, 0.0, 8.9017], [-2.9415, 1.6983, 6.5], [2.9415, 5.0948, 8.9017], [1.4791, 5.9354, 11.3134], [-1.482, 5.9412, 11.313], [0.0034, 8.5029, 11.3133], [-7.3436, 4.2259, 13.7451], [-4.4227, 4.2255, 13.7453], [2.9416, 6.7967, 13.773], [-1.4204, 7.6729, 16.231], [1.473, 7.5838, 16.2302], [-0.0514, 5.1224, 16.23], [-4.4229, 5.9501, 11.3269], [1.4819, 0.8554, 11.3267], [2.9416, 3.384, 11.3268], [4.4342, 4.247, 13.7445], [7.3501, 4.2434, 13.7733], [-2.9293, 6.8115, 13.7446], [1.2109, 2.6974, 16.1225], [4.6733, 2.6978, 16.1202], [-5.883, 4.7949, 16.1224], [-1.459, 0.8462, 11.3133], [4.4043, 5.9356, 11.3129], [-2.9447, 3.408, 11.3131], [-1.4677, 4.244, 13.7726], [1.4481, 4.2466, 13.7453], [-0.0121, 1.7171, 13.7451], [-4.414, 2.4888, 16.2301], [-1.5202, 2.5783, 16.2294], [5.9347, 5.1228, 16.2305], [-5.8829, 3.3898, 11.325], [0.0001, 6.7931, 13.6767], [-3.0077, 5.1331, 16.1667], [5.8889, 3.3999, 11.3249], [2.9416, 1.6982, 13.8071], [0.0663, 0.0383, 16.1667], [-0.0058, 3.3999, 11.3249], [-2.9415, 1.6983, 13.6764], [2.9419, 5.018, 16.1668], [2.9442, 1.7001, 18.1607]]}}}, {"form": 2, "energy, eV": {"r²SCAN": 0.33, "PBEsol": 0.27, "RPBE": 0.32}, "in r²SCAN": {"parts": [{"part": "Lu adatom", "height over the top": 2.1, "straight beneath": "Lu, 7.0 down", "neighbours": {"Al": "3 at 2.83"}}]}}], "hops, with energies likewise": [{"hop": 1, "from form": 2, "to form": 1, "moves": ["Lu goes 3.4 Å"], "saddle, eV": {"r²SCAN": 0.57, "PBEsol": 0.46, "RPBE": 0.51}, "r²SCAN Vineyard prefactor from form 1, THz": 16.0}], "directions": {"in any direction": {"the hops in one period of r²SCAN's route, each in some orientation and sense": [1, 1], "limiting hop": {"r²SCAN": 1, "PBEsol": 1, "RPBE": 1}, "migration barrier, eV": {"r²SCAN": 0.57, "PBEsol": 0.46, "RPBE": 0.51, "spread": "0.11 eV, or 22% of their mean size"}, "activation energy, with its formation, eV": {"r²SCAN": 1.97, "PBEsol": 1.86, "RPBE": 1.71, "spread": "0.26 eV, or 14% of their mean size"}, "rates": {"r²SCAN Vineyard prefactor from form 1, in the fixed cell, THz": 16.0, "log10 of the passages over one such saddle each way, per second, over the number of defects in the lowest form": {"100 °C": {"r²SCAN": 5.5, "PBEsol": 7.0, "RPBE": 6.4, "spread": 1.5}, "300 °C": {"r²SCAN": 8.2, "PBEsol": 9.2, "RPBE": 8.7, "spread": 1.0}, "400 °C": {"r²SCAN": 8.9, "PBEsol": 9.8, "RPBE": 9.4, "spread": 0.9}}}, "log10 of the defect's own diffusion coefficient at 300 °C, in cm²/s": {"r²SCAN": -6.6, "PBEsol": -5.6, "RPBE": -6.0}, "log10 of δD, in cm³/s": {"100 °C": {"r²SCAN": -36.3, "PBEsol": -34.7, "RPBE": -32.6, "spread": 3.7}, "300 °C": {"r²SCAN": -27.0, "PBEsol": -25.9, "RPBE": -24.6, "spread": 2.4}, "400 °C": {"r²SCAN": -24.4, "PBEsol": -23.5, "RPBE": -22.4, "spread": 2.0}}, "limiting saddle, in r²SCAN": {"moving atoms": [{"element": "Lu", "off the straight line": 0.01, "neighbours": {"Al": "1 at 2.65, 2 at 3.20, 2 at 3.77", "Lu": "2 at 3.60"}, "Bader charge": 0.8}], "structure": {"elements, in order": "Al18Lu6Al27Lu10", "positions": [[-7.3538, 4.2457, 6.5], [-4.4123, 4.2457, 6.5], [2.9415, 6.7931, 6.5], [-1.4707, 7.6423, 8.9017], [1.4707, 7.6423, 8.9017], [0.0, 5.0949, 8.9017], [4.4123, 4.2457, 6.5], [7.3538, 4.2457, 6.5], [-2.9415, 6.7931, 6.5], [1.4708, 2.5474, 8.9017], [4.4123, 2.5474, 8.9017], [-5.883, 5.0949, 8.9017], [-1.4707, 4.2457, 6.5], [1.4707, 4.2457, 6.5], [0.0, 1.6983, 6.5], [-4.4123, 2.5474, 8.9017], [-1.4708, 2.5474, 8.9017], [5.883, 5.0948, 8.9017], [0.0, 6.7931, 6.5], [-2.9415, 5.0948, 8.9017], [2.9415, 1.6983, 6.5], [0.0, 0.0, 8.9017], [-2.9415, 1.6983, 6.5], [2.9415, 5.0948, 8.9017], [1.4801, 5.9453, 11.3429], [-1.441, 5.9454, 11.3006], [0.006, 8.5011, 11.3442], [-7.3432, 4.2316, 13.7826], [-4.4535, 4.2198, 13.7989], [2.9315, 6.8246, 13.7803], [-1.4504, 7.6801, 16.4105], [1.5683, 7.6938, 16.2507], [0.0448, 5.0404, 16.2553], [-4.4058, 5.9396, 11.2898], [1.4639, 0.8452, 11.298], [2.9409, 3.4043, 11.2898], [4.3201, 4.3204, 13.5888], [7.2979, 4.2134, 13.8254], [-2.9229, 6.6759, 13.5888], [1.5343, 2.5667, 16.3512], [4.6225, 2.6688, 15.6268], [-5.8345, 5.1402, 16.3512], [-1.4594, 0.8495, 11.3442], [4.4284, 5.969, 11.3006], [-2.9357, 3.4039, 11.3429], [-1.4484, 4.2213, 13.7803], [1.4277, 4.2229, 13.7989], [-0.0069, 1.7144, 13.7826], [-4.437, 2.6134, 16.2553], [-1.3773, 2.6061, 16.2507], [5.926, 5.0934, 16.4105], [-5.8837, 3.4039, 11.3329], [-0.0093, 6.7956, 13.7702], [-2.9211, 5.1754, 16.1476], [5.895, 3.4034, 11.3127], [2.9175, 1.6844, 13.6649], [0.0401, 0.0231, 16.1782], [0.006, 3.3923, 11.3329], [-2.944, 1.689, 13.7702], [3.0215, 5.0722, 16.1476], [4.7737, 2.7557, 18.2666]]}}}}, "for reference, copper's adatom on (111), calculated alike": {"migration barrier, eV": {"r²SCAN": 0.05, "PBEsol": 0.05, "RPBE": 0.05}, "activation energy, with its formation, eV": {"r²SCAN": 0.94, "PBEsol": 0.99, "RPBE": 0.75}}, "doubts": ["Some of these results are doubtful; see the notes after them."], "notes_on_the_results": {"doubts": ["In r²SCAN the Al adatom on (111) forms for under 0.15 eV, so in equilibrium this face wouldn't stay as it was cut."]}, "run_times": ["r²SCAN relaxation of the crystal, and its stresses in each functional, in the DFT code (4 atoms): 30 s on 16 vCPUs (AMD EPYC).", "r²SCAN relaxation of the clean face in the DFT code (20 atoms): 45 s on 16 vCPUs (Intel Xeon).", "r²SCAN relaxation (60 atoms): 16 s on one H100.", "r²SCAN single point, with a search for lower electronic states, in the DFT code (60 atoms): 15 s on one H100.", "PBEsol single point, with a search for lower electronic states, in the DFT code, 4 runs (60 to 61 atoms): 52 to 130 s each on 16 vCPUs (AMD EPYC, Intel Xeon, Intel Xeon 6975P-C).", "RPBE single point, with a search for lower electronic states, in the DFT code, 4 runs (60 to 61 atoms): 52 to 156 s each on 16 vCPUs (AMD EPYC, AMD EPYC 9755, Intel Xeon 6975P-C, Intel Xeon Platinum 8488C).", "r²SCAN vibrations in the DFT code, 2 runs (60 to 61 atoms): 297 to 1,505 s each on 16 vCPUs (AMD EPYC, Intel Xeon).", "search for forms and paths on a learned potential (61 atoms): 175 s on 16 vCPUs (Intel Xeon).", "r²SCAN single points on proposed structures in the DFT code, 2 runs (61 atoms): 44 to 163 s each on 16 vCPUs (Intel Xeon).", "r²SCAN relaxation, 2 runs (61 atoms): 33 to 88 s each on 16 vCPUs (AMD EPYC, Intel Xeon).", "r²SCAN climbing-image elastic band in the DFT code (61 atoms): 336 s on 16 vCPUs (Intel Xeon 6975P-C).", "r²SCAN single point, with a search for lower electronic states, in the DFT code, 3 runs (61 atoms): 102 to 247 s each on 16 vCPUs (AMD EPYC, Intel Xeon).", "r²SCAN vibrations, for some of the atoms, in the DFT code, 2 runs (61 atoms): 1,039 to 4,063 s each on 16 vCPUs (AMD EPYC, Intel Xeon)."]}